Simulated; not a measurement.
{"formula": "NiIn6", "space_group": "P4/mmm", "property": "Bader charges", "method": {"name": "r²SCAN, with Bader's analysis of the density", "program": "our DFT code", "known_error": "In our tests on over 100 crystals, our DFT code's and VASP's mean charges of an element differed by 0.01 e in the median, and by about 0.3 e at most, in perchlorates, where our DFT code's match a calculation with all the electrons."}, "notes": ["Sites are numbered by element in the order of the structure's list, and are given only where an element's atoms differ by 0.05 e or more.", "A Bader charge is not an oxidation state: in a salt it's usually smaller, and in an alloy it also counts how the atoms share the space.", "Our own script averages the atoms' charges, and gives any maximum of the density on a bond between two like atoms of a non-metal or metalloid to those atoms.", "Electrons between the atoms, as in an electride, count as an atom's unless the density has a maximum there."], "values": {"mean_charges_e": {"Ni": -0.51, "In": 0.09}, "charges_of_unlike_sites_e": {"In1": 0.05, "In2": -0.03, "In3": 0.12}, "mean_basin_volumes_Å3": {"Ni": 16.0, "In": 24.6}}, "structure": {"cell": {"a": 4.424, "c": 8.362}, "sites": [["Ni", "1a", 0, 0, 0], ["In", "1b", 0, 0, 0.5], ["In", "1d", 0.5, 0.5, 0.5], ["In", "4i", 0, 0.5, 0.1838]], "relaxed_in": "r²SCAN", "starting_structure": "a calculated one from the Alexandria database"}, "ground_state": {"method": "r²SCAN", "program": "our DFT code", "energy_above_hull_meV_per_atom": 68, "magnetic_order": "none"}, "run_times": {"this_property": ["Our DFT code, r²SCAN single point with Bader charges (7 atoms, 512 k-points): 20 s on 4 vCPUs (AMD EPYC)."]}}